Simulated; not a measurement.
{"formula": "UBrCl2", "space_group": "Cmcm", "property": "band gap", "method": {"name": "HSE06, without phonons or spin–orbit coupling", "program": "dft", "known_error": "We have no test on such magnets, and in our tests on four magnetic dioxides of actinides HSE06 missed the measured gap by 0.3 eV on average."}, "notes": ["Whether the gap is direct is judged in the zone of the magnetic cell, which is 4 times as large as the crystal's primitive cell and folds its bands.", "Spin–orbit coupling, which is left out, splits a partly filled f shell, and may change this gap markedly.", "The remaining notes are on the crystal's structure and ground state.", "A partly filled 5f shell has several states in r²SCAN, and a calculation can end in one that is up to 0.1 eV per atom above the lowest, with another gap and another ranking of the magnetic orders.", "The ground state's moments on uranium are the spins alone, without the orbital moments that spin–orbit coupling brings. The real moments on uranium, and their order, may be quite different, or they may vanish.", "r²SCAN puts the filled 5f levels of uranium too high and the empty ones too low, so the real gap may be much wider than r²SCAN's, as it was by 1.5 to 2 eV in our tests of three dioxides.", "r²SCAN+rVV10 can choose the wrong magnetic order, or give one to a crystal that really has none."], "caution": "The crystal's structure or ground state is in some doubt; see the notes after the results.", "values": {"band_gap_eV": 2.41, "gap_type": "direct", "least_direct_gap_eV": 2.41, "band_gap_with_spin_orbit_eV": null}, "structure": {"cell": {"a": 4.255, "b": 11.141, "c": 8.639}, "sites": [["U", "4c", 0, 0.2545, 0.25], ["Br", "4c", 0, 0.5623, 0.25], ["Cl", "8f", 0, 0.1478, 0.5613]], "relaxed_in": "r²SCAN+rVV10", "starting_structure": "a calculated one from the Alexandria database"}, "ground_state": {"method": "r²SCAN+rVV10", "program": "dft", "energy_above_hull_meV_per_atom": 9, "band_gap_eV": 1.22, "band_gap_with_spin_orbit_eV": 1.02, "magnetic_order": "antiferromagnetic"}, "notes_on_the_results": {"notes": ["HSE06 with spin–orbit coupling isn't set up here for magnets. The change that the coupling makes in r²SCAN+rVV10 would leave a gap of 2.21 eV, but what it does to this partly filled shell there needn't hold in HSE06.", "The remaining notes are on the crystal's structure and ground state.", "The crystal's relaxation moved far from the starting structure.", "The crystal's strongest bonds, judged by their lengths, formed layers before its relaxation, and now form a three-dimensional network.", "In its magnetic order, a distortion shifts atoms by up to 0.03 Å, which is averaged out in the structure that is given.", "The ground state's band edges weren't searched for again with spin–orbit coupling, so its gap with that may be too wide."]}, "run_times": {"this_property": ["HSE06 single point with band energies, 2 runs (32 atoms, 8 k-points, bands at 4 k-points, spin-polarised): 20 to 30 min each on 32 vCPUs.", "PBEsol+U single point, 2 runs (32 atoms, 4 k-points, spin-polarised): 69 s to 15 min each on 4 vCPUs (Intel Xeon).", "PBEsol+U search for the lowest filling of the orbitals (32 atoms, 4 k-points, spin-polarised, light settings): 19 min on 4 vCPUs (Intel Xeon).", "Together these used 29 vCPU-hours."]}}